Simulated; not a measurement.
{"formula": "SiO2", "space_group": "C2/c", "property": "point defect", "of": {"defect": "Fe on Si's site", "site": ["Si", "8f", 0.216, 0.4081, 0.4588]}, "method": {"name": "r²SCAN supercell at one k-point, searched from several starting structures in PBEsol, relaxed in VASP, given its energies by single points in our DFT code, corrected for its size, and set against HSE06's band edges", "program": "VASP 6.6.1 for the supercells' structures, with our DFT code for their energies, our DFT code for the band edges and the permittivity, and pydefect 0.10.1 for the correction", "known_error": "Twenty-nine levels of Ti to Cu, nearly all in tetrahedral semiconductors, were 0.2 eV from measured ones on average, but both in gaps of over 3.5 eV were 0.8 too high; formation energies were 0.5 eV off for Schottky and Frenkel pairs, nearly all in halides, and a like calculation of neutral oxygen vacancies was 0.8 eV off. All those tests but the oxygen vacancies' had VASP's energies for the supercells, and not our DFT code's. The cells weren't relaxed again in our DFT code, which would usually change the energies only slightly. A capture's relaxation and emission peak are more sensitive to that."}, "notes": ["Where Fe has a partly filled d or f shell, its levels are less sure, since r²SCAN misplaces such a shell.", "The remaining notes are on the crystal's structure and ground state.", "The measured crystal that matches it was made under high pressure, and may be only metastable at normal pressure.", "A real form can lie above another if it is made at high pressure or temperature. DFT can also misrank two forms, as r²SCAN puts rutile above anatase, and hcp Co above bcc.", "The gap in r²SCAN is typically 20 to 30% too narrow, by our tests."], "caution": "Some of these results are doubtful; see the notes after them.", "structure": {"cell": {"a": 7.148, "b": 12.396, "c": 7.134, "beta": 119.56}, "sites": [["Si", "8f", 0.1822, 0.1415, 0.0725], ["Si", "8f", 0.216, 0.4081, 0.4588], ["O", "4c", 0.25, 0.25, 0], ["O", "4e", 0, 0.3659, 0.25], ["O", "8f", 0.0759, 0.1261, 0.5606], ["O", "8f", 0.209, 0.4617, 0.977], ["O", "8f", 0.2343, 0.3536, 0.6721]], "relaxed_in": "r²SCAN", "starting_structure": "a measured one from the Crystallography Open Database"}, "values": {"host_band_gap_eV": 7.71, "stable_charges": [1, 0, -1, -2], "transition_levels": [{"charges": "+1/0", "above_valence_band_eV": 1.38, "below_conduction_band_eV": 6.33}, {"charges": "0/-1", "above_valence_band_eV": 2.67, "below_conduction_band_eV": 5.03}, {"charges": "-1/-2", "above_valence_band_eV": 7.12, "below_conduction_band_eV": 0.59}], "formation_energy_with_fermi_level_at_valence_band_top_eV": {"+1": 0.93, "0": 2.3, "-1": 4.97, "-2": 12.09, "-3": 20.44}, "formation_energy_with_fermi_level_in_mid_gap_eV": 1.12, "growth_for_these_energies": {"favours_the_defect": "most", "chemical_potentials_from_elements_at_0_K_eV": {"Fe": -2.57, "Si": -6.82}, "in_equilibrium_with": ["O₂ gas at 1000 K and 1 bar", "solid Fe₂O₃ from the Materials Project"]}, "unpaired_electrons": {"+1": 3, "0": 4, "-1": 5, "-2": 4}, "capture_of_a_carrier": {"charge_before": 0, "captures": "electron", "zero_phonon_line_eV": 5.03, "relaxation_energy_eV": 1.12, "mean_phonon_energy_meV": 108, "huang_rhys_factor": 10.3, "classical_barrier_to_nonradiative_capture_eV": 3.44, "emission_peak_if_radiative_eV": 3.92, "emission_width_at_300_K_eV": 0.83}}, "ground_state": {"method": "r²SCAN", "program": "our DFT code", "energy_above_hull_meV_per_atom": 14, "magnetic_order": "none"}, "notes_on_the_results": {"notes": ["Charges from +2 to −4 were calculated, in a supercell of 96 atoms whose images lie 11.3 Å apart. There, at one mean-value k-point, away from Γ, VASP relaxed 40 defect structures with PBEsol, and then, with r²SCAN, the best at each charge that the defect held. A relaxation stops, often at its first step in the second functional, once it is predicted to gain under 4 meV more in the first or 8 meV in the second, and that gain is counted. One that runs out of steps may have up to 50 meV left. The size correction (after Kumagai and Oba) uses a static permittivity of 5.0 to 5.2 by axis. Of two sites it is on the one that is lowest at a charge of −2, by 0.06 eV in PBEsol. Its other charges were started only there, and on another site its levels may differ.", "Aligned by the mean electrostatic potential, HSE06's valence-band top lies 0.88 eV below r²SCAN's, and its conduction-band bottom 0.29 eV above r²SCAN's, whose gap is 6.53 eV with the supercell's settings. Unless it is said below, a deep level stays put while those edges move, so its depth changes by that edge's shift.", "The formation energies and levels are from single points in our DFT code with r²SCAN, at the same k-point, on the structures that VASP relaxed: the perfect cell's and the defect's at charges of +1, 0, −1, −2, −3 and −4. The elements' energies are our DFT code's too, as the chemical potentials are. The structures, the spins, the orbitals that decide which states count and the relaxation that follows a capture are VASP's. So are r²SCAN's own gap and band edges above. Any other structure's energy is VASP's, plus the two codes' difference at the nearest of those charges.", "At a charge of −2, with four unpaired electrons and 94% of the atoms' spin on one Fe, it has 4 O at 1.92 to 1.95 Å, where Si had 4 O at 1.62 Å. At a charge of −1, with five unpaired electrons and 86% of the atoms' spin on one Fe, it has 4 O at 1.83 to 1.86 Å, where Si had 4 O at 1.62 Å. At a charge of 0, with four unpaired electrons and 86% of the atoms' spin on one Fe, it has 4 O at 1.74 to 1.80 Å, where Si had 4 O at 1.62 Å. At a charge of +1, with three unpaired electrons and 83% of the atoms' spin on one Fe, it has 4 O at 1.71 Å, where Si had 4 O at 1.62 Å.", "At a charge of 0 the defect can capture an electron from the conduction-band bottom, which frees 5.03 eV. The atoms then move, by 2.2 amu^½ Å in mass-weighted distance, and give 1.12 eV to phonons, so the emission peaks at 3.92 eV. Of that relaxation, 0.37 eV is the correction for the cell's size, mostly for the ions' polarisation beyond it. The motion and its forces are only those within the cell. By the forces that set off that motion, the phonons' mean energy is 108 meV, and so the Huang–Rhys factor is 10. That makes the band 0.82 eV wide at half its height in the cold, and 0.83 eV at 300 K. The two states' parabolas cross 3.4 eV up, which is the classical barrier to capture without light. Any error in HSE06's gap passes into these energies. Stiff modes rule the phonons' mean energy, so the Huang–Rhys factor is a lower bound. This isn't the light of a transition within Fe's own d or f shells, which wasn't calculated. In our tests in GaN, this method's emission peaks were 0.15 to 0.9 eV too low.", "With the Fermi level at the valence-band top, the formation energy is 29.39 eV at a charge of −4. By these runs that charge is never stable, and in a larger cell the defect may not keep it.", "O₂ is taken as no richer than at 1000 K and 1 bar, and all else is at 0 K. With the Fermi level less than 2.73 eV below the conduction-band bottom its energy is below zero, so it would form until it had pushed the Fermi level back.", "The size correction reaches 3.2 eV, so the energy at a charge of −2 and −3 is less sure. Only the nearest neighbours are listed, so longer bonds may be left out. HSE06 often makes so wide a gap too narrow, by a few tenths of an eV or, in the widest, by over 2 eV, so levels may lie further from one edge or both than is given, and one just inside the true gap may be missed. The edges' error also passes into the formation energies of charged states, and of those with a shallow or localised carrier.", "The remaining notes are on the crystal's structure and ground state.", "The crystal lies 14 meV per atom above another structure of this formula, a measured one (COD 9005017) in space group P3_221."]}, "run_times": {"this_property": ["Our DFT code, r²SCAN single point (24 atoms, 40 k-points): 9 s on 4 vCPUs (Intel Xeon Platinum 8488C).", "Our DFT code, HSE06 single point with band energies (24 atoms, 3×3×3 k-mesh, bands at 1 k-point): 50 s on 16 vCPUs (Intel Xeon).", "Our DFT code, r²SCAN single point with band energies (24 atoms, 4×4×4 k-mesh, bands at 4 k-points): 15 s on 4 vCPUs (Intel Xeon 6975P-C).", "Our DFT code, r²SCAN DFPT Γ-point phonons, permittivity and Born charges with their ground state (24 atoms, 40 k-points, further k-points of its own for the field's response): 2.4 min on 4 vCPUs (Intel Xeon 6975P-C).", "pydefect, finite-size charge corrections, 44 runs: 2 to 3 s each on 4 vCPUs, summing to 1.8 min.", "Our DFT code, r²SCAN single point, 7 runs (96 atoms, 1 k-point): from 49 s to 2.1 min (spin-polarised, charged cell) on 4 vCPUs (Intel Xeon), summing to 11 min.", "Its runs, timed or not, include those on the perfect crystal, and any on an element, but not those behind its hull of competing phases."]}}